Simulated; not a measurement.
{"formula": "CsNaSi2O5", "space_group": "Pna2_1", "property": "spin–orbit splittings at the band edges", "method": {"name": "r²SCAN with spin–orbit coupling", "program": "dft", "known_error": "In our tests on 11 semiconductors with no atom heavier than tellurium, r²SCAN's split-off energies were typically 5% under the measured ones (in Carrier and Wei, arXiv:cond-mat/0403409), while its gaps are usually too narrow, and its spin splittings have had only one test against measurement (Sakano et al., arXiv:1205.3005)."}, "notes": ["The bands, and so the gap, were made self-consistent with spin–orbit coupling, with no atom moved.", "The remaining notes are on the crystal's structure and ground state.", "The gap in r²SCAN is typically 20 to 30% too narrow, by our tests."], "values": {"r²SCAN_gap_without_the_coupling_eV": 5.31, "r²SCAN_gap_with_the_coupling_eV": 5.31, "valence_top_at": "Γ", "conduction_bottom_at": "Γ", "valence_spin_splitting_meV": 0, "valence_spin_splitting_coefficient_α_eV_Å": "under 0.05", "conduction_spin_splitting_meV": 0, "conduction_spin_splitting_coefficient_α_eV_Å": "under 0.05"}, "structure": {"cell": {"a": 17.175, "b": 4.923, "c": 13.379}, "sites": [["Cs", "4a", 0.0172, 0.2439, 0], ["Cs", "4a", 0.2336, 0.7337, 0.3617], ["Na", "4a", 0.0959, 0.2453, 0.2688], ["Na", "4a", 0.1543, 0.739, 0.092], ["Si", "4a", 0.0255, 0.2753, 0.7198], ["Si", "4a", 0.1045, 0.7686, 0.8161], ["Si", "4a", 0.1452, 0.2224, 0.5445], ["Si", "4a", 0.2243, 0.7166, 0.641], ["O", "4a", 0.034, 0.5852, 0.7659], ["O", "4a", 0.063, 0.8078, 0.2154], ["O", "4a", 0.0655, 0.2833, 0.6085], ["O", "4a", 0.0805, 0.0854, 0.7916], ["O", "4a", 0.1171, 0.723, 0.931], ["O", "4a", 0.1325, 0.2673, 0.4296], ["O", "4a", 0.1691, 0.9057, 0.5692], ["O", "4a", 0.1874, 0.3013, 0.1452], ["O", "4a", 0.1844, 0.7084, 0.7523], ["O", "4a", 0.2159, 0.4067, 0.5944]], "relaxed_in": "r²SCAN", "starting_structure": "a measured one from the Crystallography Open Database"}, "ground_state": {"method": "r²SCAN", "program": "dft", "energy_above_hull_meV_per_atom": 0, "magnetic_order": "none"}, "notes_on_the_results": {"notes": ["Without the coupling, neither edge is a threefold level that lies clear of the other bands, so no split-off energy is given.", "Spins at the valence edge: the band's two branches lie within 1 meV of each other. Near Γ they have no splitting that is linear in k, or one with a coefficient under 0.05 eV Å.", "Spins at the conduction edge: the band's two branches lie within 1 meV of each other. Near Γ they have no splitting that is linear in k, or one with a coefficient under 0.05 eV Å."]}, "run_times": {"this_property": ["r²SCAN+SOC single point with band energies (72 atoms, 12 k-points, with a search for the band edges over many further k-points): 9.3 min on 16 vCPUs (AMD EPYC)."]}}